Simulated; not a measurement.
{"formula": "Ba2TaO4", "space_group": "I4/mmm", "property": "optical response and colour of a metal", "method": {"name": "r²SCAN", "program": "dft", "known_error": "In our tests on 21 metals, its reflectance near 633 nm missed the measured one by 4 percentage points in the median, but by 19 to 28 in copper, TiN and AuAl₂, and in an earlier test by 38 in VN."}, "notes": ["The spectrum is that of independent particles, without local fields or spin–orbit coupling. The free electrons' damping isn't calculated, but taken as 0.1 eV. The transitions between bands are smeared by 0.1 eV, and their lifetimes, which would smooth peaks and dips, are left out.", "A reflectance is a flat surface's at normal incidence, and the colour is that of its mirror reflection in daylight. They and ε are means over polarisations. The film is free-standing and has that mean ε, and the sunlight is AM1.5G. The sphere is far smaller than the wavelength, and a value for a range is a mean over photon energy. The dip is the lowest clear local minimum from 390 to 750 nm, and its place is only rough.", "The lowest plasmon is taken as the first energy at which ε₁ rises through zero with an ε₂ under 2, or under 5 if that zero is sharp. The strongest peak of energy loss can lie far higher."], "values": {"unscreened_plasma_energy_of_free_electrons_eV": 3.4, "least_unscreened_plasma_energy_over_polarisations_eV": 2.44, "polarisation_of_plasmon_and_onset": "across c", "lowest_plasmon_eV": 1.93, "interband_onset_eV": null, "width_of_clear_window_above_plasmon_eV": 3.07, "reflectance_percent": {"450 nm": 7, "550 nm": 4, "633 nm": 12, "650 nm": 18}, "permittivity_at_633_nm": {"ε1": 1.0, "ε2": 0.48}, "dip_in_reflectance": {"wavelength_nm": 560, "reflectance_percent": 4}, "interband_ε2": {"0.5 eV": 14, "0.75 eV": 3.9, "1 eV": 1.4, "1.25 eV": 0.42, "1.5 eV": 0.17, "2 eV": 0.35, "3 eV": 0.49, "5 eV": 1.4}, "colour_CIELAB": {"L*": 28, "a*": 20, "b*": -7, "C*": 21}, "sunlight_absorbed_by_an_opaque_piece_percent": 57, "daylight_through_a_10_nm_film_percent": 95, "width_of_hyperbolic_range_eV": 0.4, "absorption_of_a_small_sphere_in_water_um2_per_um3": {"400 to 700 nm": 4.7, "700 to 1350 nm": 37}, "mean_interband_ε2_from_800_to_2500_nm": 3.0}, "structure": {"cell": {"a": 4.086, "c": 13.428}, "sites": [["Ba", "4e", 0, 0, 0.3507], ["Ta", "2a", 0, 0, 0], ["O", "4c", 0, 0.5, 0], ["O", "4e", 0, 0, 0.1507]], "relaxed_in": "r²SCAN", "starting_structure": "a calculated one from the Alexandria database"}, "ground_state": {"method": "r²SCAN", "program": "dft", "energy_above_hull_meV_per_atom": 37, "magnetic_order": "none"}, "notes_on_the_results": {"notes": ["The DFT code found the electrons' ground state again for the spectrum, with its own PAW datasets, at the structure that an earlier build had relaxed. The spectrum's ε₁ includes, at each photon energy, the part from the empty bands above those that are summed, and from the atoms' cores where their datasets allow that.", "The free electrons' plasma energy is 3.40 eV (3.8 across c and 2.4 along c). The plasmon is given for light polarised across c, where the crystal conducts best. With the transitions between bands, the lowest plasmon lies at 1.93 eV, where that polarisation's ε₁ rises through zero and ε₂, with the free electrons' part, is 0.54. By axis, the lowest plasmons are: 1.93 eV across c and 1.37 eV along c.", "Up to 8 eV, the mean ε₂ of the transitions between bands has local peaks of 0.62 at 2.7 eV, 0.63 at 3.6 eV, 4.5 at 5.6 eV and 4.4 at 6.4 eV. For light polarised across c, the ε₂ of the transitions between bands is already over 1 at 0.3 eV, the lowest energy that is looked at, so no onset is given. But it falls under 1 higher up. Counting only energies below 5 eV, it stays there longest from 1.09 eV, and that stretch ends at 5.00 eV. It stays under 1 from the plasmon up to 5.00 eV, which is a clear window of 3.07 eV.", "At 633 nm, depending on the polarisation, it reflects 15% across c and 7% along c, a contrast of 8 points.", "Between 0.5 and 5 eV, a small sphere of it in water absorbs with its most prominent peak at 1.49 eV, where its cross-section for each volume is 172 μm² per μm³ and ε is −3.5 + 0.62i for the polarisation that absorbs most. The sphere's plasmon needs ε₁ near −3.5 and a small ε₂.", "From 1.43 eV to 1.83 eV the crystal is hyperbolic: ε₁ is negative for one polarisation and positive for another, and in both larger in size than ε₂. The loss matters least at 1.58 eV, where ε is −2.6 + 0.50i across c and 1.3 + 0.26i along c. Its lower end is set by the positive ε₁, and just beyond it ε is 0.37 + 0.39i along c. Its upper end is set by the negative ε₁, and just beyond it ε is −0.46 + 0.46i across c."]}, "run_times": {"this_property": ["r²SCAN single point with independent-particle optics (7 atoms, 512 k-points, 50 empty bands, k·p interpolation between the k-points): 30 s on 16 vCPUs (Intel Xeon)."]}}